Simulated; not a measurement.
{"formula": "FeNiPd4", "space_group": "C2/m", "property": "electric field gradients and quadrupole couplings", "method": {"name": "r²SCAN", "program": "our DFT code", "known_error": "In our tests on 74 crystals, none a known magnet or with a U, 83 quadrupole couplings lay typically 10% from the measured ones, but small ones can be far off, and in four salts with nearly degenerate d orbitals Fe's Mössbauer splittings were mostly 1.6 to 3 times too large."}, "notes": ["The gradients are for atoms at rest. Vzz is the tensor's principal value of largest size. A coupling is the size of eQVzz/h, for the isotope's tabulated quadrupole moment Q (Stone, IAEA, INDC(NDS)-0833, 2021). A site's number counts its element's sites in the structure's order.", "The gradient at Ni is less sure than the known error says. In our repeats of gradients over 0.3 × 10²¹ V/m² that passed our other checks, our DFT code's and VASP's sizes differed by over a quarter at 17 of 48 sites of Ni and 12 of 44 of Ir, against 4% of all others.", "The gradients are those of the magnetic state, whose order, uneven filling of the orbitals or slight distortion can give a site a gradient or an asymmetry that the structure's symmetry forbids. Where it makes a site's atoms differ, the largest is given. An NQR line leaves out the hyperfine field of that order, which would split it.", "The remaining notes are on the crystal's structure and ground state.", "r²SCAN puts the magnetic metals Cr, Fe and Co too low in energy beside many of their compounds, so one that has been made can seem unstable, most of all where that element is among its competing phases.", "r²SCAN can give a metal moments that are too large, or that the real one lacks, and can choose the wrong order."], "caution": "Some of these results are doubtful; see the notes after them.", "structure": {"cell": {"a": 13.727, "b": 2.728, "c": 4.759, "beta": 109.88}, "sites": [["Fe", "2a", 0, 0, 0], ["Ni", "2d", 0, 0.5, 0.5], ["Pd", "4i", 0.1591, 0, 0.8276], ["Pd", "4i", 0.3411, 0, 0.6712]], "relaxed_in": "r²SCAN", "starting_structure": "a calculated one from the Alexandria database"}, "values": {"sites": {"Fe": {"Vzz_1e21_V_per_m2": 3.96, "asymmetry": 0.14}, "Ni": {"Vzz_1e21_V_per_m2": -3.07, "asymmetry": 0.59, "Vzz_axis": "at 72° to its shortest bond (to Pd)", "isotope": "61Ni", "quadrupole_coupling_size_MHz": 12.0, "highest_NQR_line_MHz": 6.34}, "Pd1": {"Vzz_1e21_V_per_m2": 4.15, "asymmetry": 0.28, "isotope": "105Pd", "quadrupole_coupling_size_MHz": 66.2, "highest_NQR_line_MHz": 19.6}, "Pd2": {"Vzz_1e21_V_per_m2": 5.99, "asymmetry": 0.06, "isotope": "105Pd", "quadrupole_coupling_size_MHz": 95.6, "highest_NQR_line_MHz": 28.6}}}, "ground_state": {"method": "r²SCAN", "program": "our DFT code", "energy_above_hull_meV_per_atom": 60, "magnetic_order": "ferromagnetic", "kind_of_order_is_decided_in_this_method": false}, "notes_on_the_results": {"notes": ["By Löwdin's projections, Ni's d orbitals hold 8.73 electrons, and dxy + dx²−y² − (dxz + dyz)/2 − dz² is −0.05, with z along the axis of Vzz. These counts move charge from anions to cations, so they compare only between sites with like neighbours, and to about 0.03 electron. A positive imbalance makes Vzz more positive, but uneven p orbitals, which aren't counted, often outweigh it.", "The gradient at Pd1 and Pd2 is what is left of large parts that cancel. In our repeats of gradients over 0.3 × 10²¹ V/m² that passed our other checks, our DFT code's and VASP's sizes differed by over a quarter at 3 of 36 sites of Pd and 12 of 55 of Pt.", "At Fe, Pd1 and Pd2, a coarser mesh of k-points may change the gradient by up to a quarter, or by 0.04 × 10²¹ V/m² where it is small.", "The remaining notes are on the crystal's structure and ground state.", "The crystal lies 60 meV per atom above another structure of this formula, one built by analogy with a form of NiPd₄Al, in space group Cmmm.", "The magnetic order is undecided, since the lowest states are too close to rank with confidence."]}, "run_times": {"this_property": ["Our DFT code, r²SCAN single point with electric field gradients, 2 runs (6 atoms, spin-polarised): 69 s (2,450 k-points) and 3.1 min (5,100 k-points) on 16 vCPUs.", "Our DFT code, r²SCAN single point (6 atoms, 1,080 k-points, spin-polarised): 2.6 min on 16 vCPUs (Intel Xeon).", "Together these used 1.8 vCPU-hours."]}}